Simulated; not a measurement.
{"formula": "MnGeO3", "space_group": "R-3", "property": "a calculation that gave no result", "of": {"calculation": "a search for hops corrected by DFT", "settings": {"ion": "O", "by": "vacancy", "directions": 3}}, "method": {"name": "a search for hops corrected by DFT, for the crystal as relaxed in r²SCAN+U (U = 1.7 eV on Mn)", "program": "UPET 0.3.1, and the DFT code"}, "notes": ["The remaining notes are on the crystal's structure and ground state.", "The measured crystal that matches it was made under high pressure, and may be only metastable at normal pressure.", "In our tests on oxides of divalent Mn or Ni, the gap in r²SCAN with a U was mostly too narrow, by up to 1.8 eV.", "r²SCAN+U can choose the wrong magnetic order, or give one to a crystal that really has none."], "structure": {"cell": {"a": 5.021, "c": 14.395}, "sites": [["Mn", "6c", 0, 0, 0.1363], ["Ge", "6c", 0, 0, 0.3427], ["O", "18f", 0.0128, 0.3824, 0.9261]], "relaxed_in": "r²SCAN+U (U = 1.7 eV on Mn)", "starting_structure": "a measured one from the Crystallography Open Database"}, "ground_state": {"method": "r²SCAN+U", "program": "dft", "energy_above_hull_meV_per_atom": 0, "magnetic_order": "antiferromagnetic"}, "notes_on_the_results": {"notes": ["No barrier is given for O by vacancies in all three directions, since DFT didn't settle the saddle in 10 steps from the learned potential's structure. The search ran in the learned potential PET-OMat, in a supercell of 80 atoms that repeats every 10.0 Å, with the crystal's lattice held. The vacancy is made by removing O²⁻, against a uniform background charge. O has covalent bonds here, so a real vacancy may take a lower charge. Energies are counted from the vacancy's lowest form, and the potential's values, in the same supercell, are in brackets. Those values and all of the potential's other figures below come from structures that the potential relaxed and DFT didn't. The hops calculated in r²SCAN+U are one of 2.47 Å, with its saddle at 0.43 eV (2.19); one of 2.84 Å, at 1.33 eV (2.45); one of 3.13 Å, at 2.03 eV (2.80); one of 3.24 Å, at 3.14 eV (4.38). DFT's steps broke off before they had settled the saddle at 3.14 eV, so that energy is only the last step's, and is no result. The potential's own energies, on structures that it relaxed and DFT didn't, give 2.80 eV in this supercell. Taken as they stand, DFT's give a path in all three directions at 2.03 eV. That figure comes from a run that broke down, so it is no result. The potential's own figures are also in doubt, since the top of a hop that may decide the barrier changes from 2.19 to 1.19 eV between supercells of 80 and 320 atoms. Within one search, any second potential only recalculates the energies, with no atom moved, and its figures aren't given here."]}, "run_times": {"this_calculation": ["The learned potential PET-OMat, relaxations and nudged elastic bands for a vacancy's hops, then single points of the smaller cell in MACE-MPA-0 (79 atoms, at least 8 paths, minima and saddles relaxed again with 319 atoms): 17 min on 16 vCPUs (AMD EPYC).", "The learned potential PET-OMat, finite-difference Hessian to precondition DFT's steps, 5 runs (79 atoms): 47 to 78 s each on 4 vCPUs (AMD EPYC), summing to 5.7 min.", "r²SCAN+U single point, 38 runs (79 atoms, 1 k-point, spin-polarised, charged cell): 22 to 56 s each on 4 vCPUs (AMD EPYC), summing to 22 min.", "Together these used 6.5 vCPU-hours."]}}